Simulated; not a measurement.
{"formula": "Na3MnCr3O8", "space_group": "R-3m", "property": "relaxed structure and formation energy", "method": {"name": "r²SCAN+U (U = 1.7 eV on Mn and 1 eV on Cr)", "program": "dft", "known_error": "On oxides and halides with a U in our tests, it missed measured formation enthalpies by 0.03 eV per atom and volumes by 1% on average. Its competing phases and elements may have used any of our builds. Put on one zero, their energies agreed within 0.13 meV per atom in nine of ten, but about one magnetic run in fifty ended in another state."}, "notes": ["A learned potential took the relaxation's first steps, and DFT finished it. No distortion of lower symmetry was looked for, except any that an order of spins or orbitals brings, so the crystal may be unstable against one.", "The hull is built from a list of measured and predicted phases of these elements, in the same method. Most of those were relaxed by a learned potential and then loosely by DFT, which in a few left the potential's cell as it was.", "The energies of the metals with a U, and of O₂, F₂ and Cl₂, each have a shift that is fitted to measured formation enthalpies.", "A label such as O1 counts that element's sites, in the structure's order.", "The formation energy is relative to bcc Na, Mn's fitted energy, Cr's fitted energy and O₂'s fitted energy.", "Our list of phases has no other structure of this formula, so none was compared.", "A non-collinear magnetic order, of which none was calculated, may be lower.", "Its gap is called direct or indirect in the zone of the magnetic cell, which is twice as large as the crystal's primitive cell and folds its bands.", "In our tests on oxides, the gap in r²SCAN with a U missed measured ones by 0.5 eV on average, and was about as often too wide as too narrow.", "r²SCAN+U can choose the wrong magnetic order, or give one to a crystal that really has none."], "caution": "Some of these results are doubtful; see the notes after them.", "values": {"formation_energy_eV_per_atom": -2.224, "energy_above_hull_meV_per_atom": 0, "band_gap_eV": 1.83, "gap_is_direct": true, "least_direct_gap_eV": 1.83, "density_g_per_cm3": 4.21, "volume_Å3_per_atom": 10.72, "magnetic_order": "antiferromagnetic", "kind_of_order_is_decided_in_this_method": true, "net_moment_μB_per_formula_unit": 0.0, "dimensions_of_bonding": 3, "is_polar": false, "nearest_neighbours_Å": {"Mn–O": 1.92, "Cr–O": 2.0, "Na–O": 2.35}, "neighbours": {"Na": "6 O (2 at 2.35 and 4 at 2.36 Å) [NaO₆ octahedron, angles 73 to 107°]", "Mn": "6 O at 1.92 Å [MnO₆ octahedron, angles 85 to 95°]", "Cr": "6 O (2 at 2.00 and 4 at 2.01 Å) [CrO₆ octahedron, angles 81 to 99°]", "O1": "3 Cr at 2.00 Å and 3 Na at 2.35 Å", "O2": "1 Mn at 1.92 Å, 2 Cr at 2.01 Å and 2 Na at 2.36 Å"}, "shortest_distances_of_other_pairs_Å": {"Na–Na": 2.94, "Mn–Cr": 2.94, "Cr–Cr": 2.94, "Na–Mn": 3.18, "Na–Cr": 3.18}, "lowest_mixture_of_other_formulas": [{"formula": "Na2MnCr2O6", "space_group": "C2/m", "share_of_atoms": 0.733, "formation_energy_eV_per_atom": -2.198, "structure_is_from": "Alexandria"}, {"formula": "NaCrO2", "space_group": "R-3m", "share_of_atoms": 0.267, "formation_energy_eV_per_atom": -2.273, "structure_is_from": "the Materials Project"}], "energy_above_that_mixture_meV_per_atom": -6}, "structure": {"cell": {"a": 5.874, "c": 16.153}, "sites": [["Na", "9d", 0.5, 0, 0.5], ["Mn", "3a", 0, 0, 0], ["Cr", "9e", 0.5, 0, 0], ["O", "6c", 0, 0, 0.2677], ["O", "18h", 0.1601, 0.8399, 0.063]], "relaxed_in": "r²SCAN+U (U = 1.7 eV on Mn and 1 eV on Cr)", "before_relaxation": {"source": "a calculated one, made by putting other elements into a structure from the Materials Project or the Crystallography Open Database and relaxing it with the learned potential PET-OMat", "space_group": "R-3m", "cell": {"a": 5.996, "c": 16.385}, "sites": [["Na", "9d", 0.5, 0, 0.5], ["Mn", "3a", 0, 0, 0], ["Cr", "9e", 0.5, 0, 0], ["O", "6c", 0, 0, 0.2683], ["O", "18h", 0.1601, 0.8399, 0.0626]]}}, "notes_on_the_results": {"notes": ["Through its 6 O, Na shares edges with 4 Na, 2 Mn and 4 Cr, and corners with 6 Cr. Through its 6 O, Mn shares edges with 6 Na and 6 Cr. Through its 6 O, Cr shares edges with 4 Na, 2 Mn and 4 Cr, and corners with 6 Na.", "The relaxed crystal is itself among the listed phases, one from Alexandria.", "In its magnetic order, a distortion shifts atoms by up to 0.02 Å, which is averaged out in the structure that is given.", "Occupations of the d shells' natural orbitals, out of 1 for each spin, with U = 1 eV on Cr and 1.7 eV on Mn: Mn, majority 1.00 × 3, 0.52, 0.51 and minority 0.33, 0.32, 0.12, 0.11 × 2; Cr, majority 0.98 × 2, 0.97, 0.31 × 2 and minority 0.24 × 2, 0.10, 0.09 × 2."]}, "run_times": {"relaxation_and_ground_state": ["r²SCAN+U single point, 10 runs: from 9 s (15 atoms, 50 k-points, spin-polarised, light settings) to 16 s (30 atoms, 25 k-points, spin-polarised, light settings) on 4 vCPUs, summing to 2.2 min.", "r²SCAN+U single point, 4 runs (spin-polarised): from 8 s (15 atoms, 320 k-points) to 36 s (30 atoms, 160 k-points) on 16 vCPUs (AMD EPYC), summing to 64 s.", "r²SCAN+U relaxation, 3 runs (spin-polarised): from 7 s (15 atoms, 4×4×4 k-mesh, 6 steps) to 34 s (30 atoms, 36 k-points, 5 steps) on 16 vCPUs (AMD EPYC), summing to 50 s.", "r²SCAN+U single point with band energies, 3 runs (30 atoms, 160 k-points, spin-polarised): from 48 s (bands at 20 k-points) to 3.0 min (bands at 37 k-points) on 16 vCPUs, summing to 4.9 min.", "Together these used 2.0 vCPU-hours."]}}